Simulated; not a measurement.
{"title": "H₂O breaking the last Si–Si back bond of (*Si)SiF₃, on Si(110), with one H on each top Si atom (after 2 HF)", "sort": "cleavage of the last back bond", "process": "chemical etching, by neutral molecules or atoms in a vacuum, with no ions, light or solvent", "equation": "(*Si)SiF₃ + H₂O(g) → *SiH + SiF₃(OH)(g)", "notation": "A star marks an atom that is bound to the rest of the solid, a dot a dangling bond, and (g) one molecule or atom in the gas.", "surface": "Si(110), with one H on each top Si atom. On the reacting Si atom, F took the place of H. The surface had already been through (*Si)(*SiH)₂SiF + HF(g) → (*Si)(*SiH)SiF₂ + *SiH₂. Then came (*Si)(*SiH)SiF₂ + HF(g) → (*Si)SiF₃ + *SiH₂. Each earlier step gave the lowest such product that a search found, whatever its barrier.", "molecules": ["H₂O, water"], "series": [{"series": "A molecule breaks one of a surface atom's bonds (the proton's relay: none; the surface: Si(110), with one H on each top Si atom; the site: 1; the bond: to *Si (a back bond); the atom's end groups: F₃; the atom's bonds to the solid: 1; the earlier steps: 2 × HF)", "what_changes": "the etchant", "here": "H₂O"}, {"series": "A molecule breaks one of a surface atom's bonds (the etchant: H₂O; the proton's relay: none; the atom's end groups: F₃; the atom's bonds to the solid: 1; the earlier steps: 2 × HF; the kind of bond: one to the solid)", "what_changes": "the surface and its site", "here": "Si(110), with one H on each top Si atom; site 1; (*Si)SiF₃; bond to *Si (a back bond)"}, {"series": "A molecule breaks one of a surface atom's bonds (the etchant: H₂O; the proton's relay: none; the surface: Si(110), with one H on each top Si atom; the site: 1; the atom's end groups at first: F; the kind of bond: one to the solid; the earlier steps' gas: HF)", "what_changes": "the number of earlier steps on that atom, and where an atom has unlike bonds the one that breaks", "here": "2, (*Si)SiF₃, bond to *Si (a back bond)"}], "method": {"slab": "The slab was cut from the bulk crystal, with 5 atomic layers and an H-capped back. The lowest layer and its H are held. For this record DFT relaxed all but the 24 held atoms of the slab's 88 (Si₆₀H₂₅F₃), in a periodic cell of 11.53 by 10.87 Å at 90° (1.25 nm²) that is 27.5 Å high. The cell's sides and the held atoms' places were set beforehand, with our DFT code, another plane-wave PAW code.", "dft": "Plane-wave PAW DFT in VASP 6.6.1, with a cutoff of 500 eV, a 2×2 mesh of k-points shifted from Γ by 0.5 and 0.5 of a step, Gaussian smearing of 0.01 eV and a dipole correction. Each gas is one molecule in a box, at the same cutoff. The PAW datasets are VASP's F_GW_new, H_GW, O_GW_new and Si, whose projectors are applied in real space on slabs. Structures were converged on r²SCAN+rVV10's own forces, to 0.03 eV/Å unless a doubt says otherwise, by our optimiser, in which a learned potential only chooses the next point. Each energy is then a single point from a fresh start, with its total moment held at a whole number. Where a closed shell on a slab had orbitals that polarise easily, or a narrow gap, a start with opposed moments was tried too, and a triplet if that won, if the gap was narrow or, in r²SCAN+rVV10, if one atom had filled and empty levels close together. A molecule with a small gap was tried at other total moments. Other methods began from r²SCAN+rVV10's moments, and on a slab kept an open shell's total. The lowest state is given, and that search can miss a lower one. The values in HSE06-D3(BJ), rev-vdW-DF2 and RPBE are such single points on r²SCAN+rVV10's structures, and not those methods' own minima or saddles. RPBE has no dispersion term, so can put a state that dispersion binds, as it does a large adsorbed molecule, far too high. Short launches in RPBE start each run, seed its spins, and print the charges of r²SCAN+rVV10's orbitals, which they then hold still. Their energies and forces, of which VASP can warn, aren't used. HSE06's exact exchange is on VASP's coarser grid (PRECFOCK = Fast), which by an estimate puts about 1% of such cases off by 0.02 to 0.05 eV, or over 10% of a small value.", "search": "Paths were searched with the potential PET-MAD (PET-MAD-S 1.6, learned from r²SCAN without spin), with D3(BJ) added. From 1 choice of reacting atoms it relaxed 108 poses with the bonds half made, tried to climb from 14 of them to saddles, and drove the bonds from 10 other starts, and found 8 paths, repeats included. 4 of the lowest paths were then tried in DFT. The record gives one that runs downhill from the gas if there is one, and otherwise the lowest, preferring those without side reactions. Each saddle has a negative curvature in DFT, and was followed down on both sides. A lower path, or another reaction altogether, may exist. Any barrier between the gas and the path's start wasn't searched for in DFT. Beside those counts, a second search from 28 new starts, with another learned potential, offered DFT two further paths. The path that is given came from it. The lowest product was also sought by a second search, from new starts.", "clusters": "A value “on a cluster” is the slab's in HSE06-D3(BJ), plus the named method's less HSE06-D3(BJ)'s on H11F3OSi5, which is cut from each structure around the reacting atoms, with H on its 9 cut bonds. A gas is its own cluster. Those runs are PySCF's, all-electron and scalar-relativistic (X2C), with density fitting and no counterpoise correction. The functionals are in x2c-TZVPPall with added diffuse functions, and the VV10 and rVV10 terms are evaluated on densities that were converged without them. CCSD(T) is on restricted Hartree–Fock orbitals in x2c-TZVPPall, with a frozen core, and without the empty natural orbitals that MP2 and HSE06 hardly fill. MP2 adds those orbitals and the step to x2c-QZVPPall with diffuse functions, without extrapolating. Whatever the cluster leaves out, such as most of a molecule's binding by dispersion, stays the hybrid's. As a test of the cut, the change from r²SCAN+rVV10 to HSE06-D3(BJ) in the barrier differs by 0.06 eV between cluster and slab, or 6% of that value. In six steps of deposition, ωB97M-V's values on a cluster lay a mean 0.07 eV (6%) from its values on the whole slab in our DFT code, mostly binding more, and 0.19 eV (25%) for one adsorption.", "zero_point_terms": "They are harmonic, from the vibrations of 11 atoms at and around the reacting bonds, with all the others held. DFT's are from central differences of 0.03 Å, which soften the turning of an X–H, so that a free H₂'s or HF's reads up to about 200i cm⁻¹. "}, "known_errors": ["Where 17 saddles from the same search were set against experiments, mostly for small molecules on silicon and metals, r²SCAN+rVV10's energy from the gas was off by 0.38 eV on average (70% of their mean size), and too low in 16. Against seven measured activation energies of eliminations from silanes, halodisilanes and germanes in the gas, r²SCAN+rVV10 with zero-point terms was off by 0.18 eV on average (8%), and missed our mark on the changes between like reactions (0.28 eV off, or about 100% of their mean size). On those molecules ωB97M-V (7%) and CCSD(T) (5%) met our marks. The highest step of one atom's removal didn't predict the measured activation energies of eight whole etches of Si and SiO₂, and missed our mark. Three of those, all by halogens or their atoms, had a stage for which no path to a stable product was found, and the other five were off by 0.8 eV on average (about 80%). These checks, and any counts of repeated searches, are from calculations in our DFT code, another code. The quickest 26 of 28 steps that were searched afresh in both codes had the same sort of outcome, though in one a search found only a part of the path. Their r²SCAN+rVV10 barriers and other energies differed by a mean 0.018 eV (under 2%), and by at most 0.05 eV but for two reaction energies (0.13 and 0.28 eV), whose searches probably found different products. The other 2 weren't compared.", "In a random 44 steps with a whole barrier, a harder search from another seed moved that by a mean 0.04 eV (3%), and lowered no highest saddle by over 0.05 eV, but in two it found only a barrier 0.3 or 0.5 eV (5 or 48%) higher. Of eight with a partial or stray path, it lowered one by 1.05 eV (75% of those barriers' mean). Of 11 with no barrier, it gave a saddle in one. ", "Energies are electronic ones, extrapolated to no smearing, with no zero-point, thermal or entropy terms and no spin–orbit coupling. They hold for this slab and coverage, and the slab's size wasn't varied for this case.", "A surface that earlier steps prepared may not be in its lowest form. ", "The earlier steps leave the group in a pit, where its neighbours' new atoms can press on it, and its leaving relieves that strain. "], "reacting_bonds": {"mechanism_searched": "The reacting Si atom gains OH, and the Si atom from which it parts gains H.", "site_and_mechanism": "directly", "bonds_to_form": ["Si49–O89", "Si46–H90"], "bonds_to_break": ["O89–H90", "Si49–Si46"]}, "outcome": "Two saddles were found on the path.", "values": [{"quantity": "barrier", "definition": "The energy of saddle 2 less that of the path's start. It's the path's largest rise from a minimum to a later saddle.", "eV": {"r²SCAN+rVV10": 1.05, "CCSD(T) on a cluster": 1.23, "HSE06-D3(BJ)": 1.1, "rev-vdW-DF2": 1.08, "RPBE": 1.2, "ωB97M-V on a cluster": 1.14}, "agreement": "The slab's 3 methods with dispersion span 0.05 eV, or 5% of r²SCAN+rVV10's value.", "zero_point_term_to_add_eV": {"r²SCAN+rVV10": 0.03}}, {"quantity": "saddle's energy from the gas", "definition": "The energy of saddle 2 less that of the reactants apart. It's negative where the saddle lies below the gas's level.", "eV": {"r²SCAN+rVV10": 0.89, "CCSD(T) on a cluster": 1.08, "HSE06-D3(BJ)": 0.95, "rev-vdW-DF2": 0.92, "RPBE": 1.22, "ωB97M-V on a cluster": 0.99}, "agreement": "The slab's 3 methods with dispersion agree on the sign, and span 0.06 eV, or 7% of r²SCAN+rVV10's value. RPBE, without dispersion, has the same sign as r²SCAN+rVV10.", "zero_point_term_to_add_eV": {"r²SCAN+rVV10": 0.06}}, {"quantity": "reverse barrier", "definition": "The energy of saddle 2 less that of the path's end. It's the largest such rise on the way back from the path's end.", "eV": {"r²SCAN+rVV10": 3.45, "CCSD(T) on a cluster": 3.71, "HSE06-D3(BJ)": 3.37, "rev-vdW-DF2": 3.35, "RPBE": 3.99, "ωB97M-V on a cluster": 3.59}, "agreement": "The slab's 3 methods with dispersion span 0.10 eV, or 3% of r²SCAN+rVV10's value.", "zero_point_term_to_add_eV": {"r²SCAN+rVV10": 0.05}}, {"quantity": "adsorption energy", "definition": "The energy of the path's start less that of the reactants apart. It's negative where the gas binds, before it reacts. Only places near the reacting sites were searched.", "eV": {"r²SCAN+rVV10": -0.16, "CCSD(T) on a cluster": -0.15, "HSE06-D3(BJ)": -0.16, "rev-vdW-DF2": -0.15, "RPBE": 0.01, "ωB97M-V on a cluster": -0.15}, "agreement": "The slab's 3 methods with dispersion agree on the sign, and span 0.01 eV, or 6% of r²SCAN+rVV10's value.", "zero_point_term_to_add_eV": {"r²SCAN+rVV10": 0.03}}, {"quantity": "reaction energy", "definition": "The energy of the products apart less that of the reactants apart. It's negative where the step releases energy. The surface after was relaxed from this path's end, and may not be in its lowest form.", "eV": {"r²SCAN+rVV10": -2.25, "CCSD(T) on a cluster": -2.3, "HSE06-D3(BJ)": -2.07, "rev-vdW-DF2": -2.12, "RPBE": -2.93, "ωB97M-V on a cluster": -2.27}, "agreement": "The slab's 3 methods with dispersion agree on the sign, and span 0.18 eV, or 8% of r²SCAN+rVV10's value. RPBE, without dispersion, has the same sign as r²SCAN+rVV10.", "zero_point_term_to_add_eV": {"r²SCAN+rVV10": -0.02}}, {"quantity": "reaction energy before anything leaves", "definition": "The energy of the path's end less that of the reactants apart.", "eV": {"r²SCAN+rVV10": -2.57, "CCSD(T) on a cluster": -2.63, "HSE06-D3(BJ)": -2.43, "rev-vdW-DF2": -2.43, "RPBE": -2.77, "ωB97M-V on a cluster": -2.6}, "agreement": "The slab's 3 methods with dispersion agree on the sign, and span 0.14 eV, or 5% of r²SCAN+rVV10's value. RPBE, without dispersion, has the same sign as r²SCAN+rVV10.", "zero_point_term_to_add_eV": {"r²SCAN+rVV10": 0.0}}, {"quantity": "desorption energy of what leaves", "definition": "The energy of the products apart less that of the path's end. It includes the surface's relaxation afterwards, and no barrier to it was searched for.", "eV": {"r²SCAN+rVV10": 0.32, "CCSD(T) on a cluster": 0.33, "HSE06-D3(BJ)": 0.35, "rev-vdW-DF2": 0.31, "RPBE": -0.16, "ωB97M-V on a cluster": 0.33}, "agreement": "The slab's 3 methods with dispersion agree on the sign, and span 0.04 eV, or 12% of r²SCAN+rVV10's value. RPBE, without dispersion, has the opposite sign to r²SCAN+rVV10.", "zero_point_term_to_add_eV": {"r²SCAN+rVV10": -0.02}}], "rate_constants": {"about": "log₁₀ of rates in s⁻¹ over one saddle at one site, by harmonic transition-state theory. Each takes its method's energies, and r²SCAN+rVV10's quantum vibrations of the atoms that the zero-point terms cover, with those under 50 cm⁻¹ raised to that. The spread is that of the methods with dispersion. It isn't the whole error, since tunnelling, other paths, anharmonic motion and the other atoms' entropy are left out. None is given where a barrier is too low for the theory, or from a molecule that the method binds by under 3kT. They haven't been checked against measurements, and aren't rates of growth or etching.", "tables": [{"of": "From the gas over saddle 2. It's for a free site and an ideal gas at 1 Torr, and holds while adsorbed molecules mostly desorb again. None is given where they would mostly fill the site.", "rates": [{"celsius": 25, "log10_per_second": {"r²SCAN+rVV10": -13.6, "CCSD(T) on a cluster": -16.8, "HSE06-D3(BJ)": -14.6, "rev-vdW-DF2": -14.2, "RPBE": -19.1, "ωB97M-V on a cluster": -15.3}, "spread_in_decades": 3.2}, {"celsius": 250, "log10_per_second": {"r²SCAN+rVV10": -7.0, "CCSD(T) on a cluster": -8.9, "HSE06-D3(BJ)": -7.6, "rev-vdW-DF2": -7.3, "RPBE": -10.2, "ωB97M-V on a cluster": -8.0}, "spread_in_decades": 1.9}, {"celsius": 600, "log10_per_second": {"r²SCAN+rVV10": -3.4, "CCSD(T) on a cluster": -4.5, "HSE06-D3(BJ)": -3.7, "rev-vdW-DF2": -3.6, "RPBE": -5.3, "ωB97M-V on a cluster": -4.0}, "spread_in_decades": 1.1}]}, {"of": "From the path's start over saddle 2. The molecule can desorb instead, so this doesn't rank gases by how readily they react.", "rates": [{"celsius": 25, "log10_per_second": {"r²SCAN+rVV10": -7.8, "CCSD(T) on a cluster": -10.8, "HSE06-D3(BJ)": -8.7, "rev-vdW-DF2": -8.2, "RPBE": null, "ωB97M-V on a cluster": -9.3}, "spread_in_decades": 3.0}]}, {"of": "Backwards from the path's end over saddle 2. The molecule can desorb instead, so this doesn't rank gases by how readily they react.", "rates": [{"celsius": 25, "log10_per_second": {"r²SCAN+rVV10": -48.2, "CCSD(T) on a cluster": -52.5, "HSE06-D3(BJ)": -46.9, "rev-vdW-DF2": -46.4, "RPBE": null, "ωB97M-V on a cluster": -50.5}, "spread_in_decades": 6.1}, {"celsius": 250, "log10_per_second": {"r²SCAN+rVV10": -22.9, "CCSD(T) on a cluster": -25.3, "HSE06-D3(BJ)": -22.1, "rev-vdW-DF2": -21.8, "RPBE": null, "ωB97M-V on a cluster": -24.2}, "spread_in_decades": 3.5}, {"celsius": 600, "log10_per_second": {"r²SCAN+rVV10": -9.4, "CCSD(T) on a cluster": -10.9, "HSE06-D3(BJ)": -9.0, "rev-vdW-DF2": -8.8, "RPBE": null, "ωB97M-V on a cluster": -10.2}, "spread_in_decades": 2.1}]}]}, "notes": ["Where two minima follow each other on the path, the saddle between them wasn't located. They can differ in conformation or in bonding.", "A separate search over sites and conformers found no product of this equation alone that lies more than 0.05 eV below this path's."], "states": {"about": "All of these are r²SCAN+rVV10's, unless a key names another method. An atom's number is its place in the cell, and a bonded neighbour is any atom within about 1.3 times the sum of the covalent radii, which at a saddle can be a mere contact. Energies count from the surface before the step, with any arriving gas far away. An imaginary wavenumber is from DFT's curvature along a direction that the optimiser's model gave, so its size is roughly a lower limit. Stiff vibrations are the harmonic ones above 1300 cm⁻¹, of the atoms around the reacting bonds alone. A slab's gap and edges are those of the whole thin slab at its k-points, surface states and underside included, so they aren't the material's own. Those points omit Γ, so they can overstate even the slab's gap, and serve only to compare states. Where a molecule has no bound empty level, its LUMO is a state of its box. The dipole is the whole cell's, and is positive where its positive end is on top. Bader's charges are left out where their basins were doubtful, and on a slab with covalent bonds between like atoms, where their signs can mislead. Hirshfeld's are on another scale, and are usually several times smaller. ", "in_order": [{"state": "the surface before the step", "is": "a minimum", "lengths_Å": {"Si49–Si46": 2.41}, "bonded_neighbours_Å": {"Si46": "Si37 2.35, Si39 2.36, Si49 2.41, Si28 2.45", "Si49": "F85 1.59, F87 1.59, F84 1.59, Si46 2.41"}, "hirshfeld_charges_e": {"Si46": 0.02, "Si49": 0.47}, "gap_eV": {"r²SCAN+rVV10": 2.06, "HSE06-D3(BJ)": 2.5}, "band_edges_from_the_vacuum_eV": {"r²SCAN+rVV10": {"highest_filled": -5.54, "lowest_empty": -3.48}, "HSE06-D3(BJ)": {"highest_filled": -5.8, "lowest_empty": -3.3}}, "dipole_e_Å": -0.18}, {"state": "the arriving gas", "is": "a molecule of H₂O", "lengths_Å": {"O89–H90": 0.96}, "stiff_vibrations_per_cm": [1629, 3778, 3882], "bonded_neighbours_Å": {"O89": "H90 0.96, H91 0.96", "H90": "O89 0.96"}, "hirshfeld_charges_e": {"O89": -0.31, "H90": 0.15}, "homo_lumo_gap_eV": {"r²SCAN+rVV10": 7.19, "HSE06-D3(BJ)": 7.95}}, {"state": "the path's start", "is": "a minimum", "energy_eV": -0.16, "lengths_Å": {"Si49–O89": 4.39, "Si46–H90": 6.5, "O89–H90": 0.96, "Si49–Si46": 2.41}, "stiff_vibrations_per_cm": [1629, 3749, 3851], "bonded_neighbours_Å": {"Si46": "Si39 2.35, Si37 2.37, Si49 2.41, Si28 2.45", "Si49": "F85 1.59, F84 1.59, F87 1.60, Si46 2.41", "O89": "H90 0.96, H91 0.96", "H90": "O89 0.96"}, "hirshfeld_charges_e": {"Si46": 0.02, "Si49": 0.47, "O89": -0.3, "H90": 0.15}, "gap_eV": {"r²SCAN+rVV10": 2.06, "HSE06-D3(BJ)": 2.49}, "dipole_e_Å": -0.16}, {"state": "saddle 1", "is": "a saddle", "energy_eV": 0.39, "lengths_Å": {"Si49–O89": 2.52, "Si46–H90": 4.08, "O89–H90": 0.97, "Si49–Si46": 2.46}, "angles_deg": {"H90–O89–Si49": 103, "Si46–Si49–O89": 102, "O89–H90–Si46": 70, "Si49–Si46–H90": 45}, "stiff_vibrations_per_cm": [1599, 3621, 3796], "bonded_neighbours_Å": {"Si46": "Si39 2.35, Si37 2.38, Si49 2.46, Si28 2.47", "Si49": "F87 1.60, F84 1.60, F85 1.61, Si46 2.46", "O89": "H91 0.96, H90 0.97", "H90": "O89 0.97"}, "hirshfeld_charges_e": {"Si46": 0.03, "Si49": 0.44, "O89": -0.21, "H90": 0.13}, "gap_eV": {"r²SCAN+rVV10": 2.08, "HSE06-D3(BJ)": 2.51}, "dipole_e_Å": 0.06}, {"state": "intermediate 1", "is": "a minimum", "energy_eV": 0.27, "lengths_Å": {"Si49–O89": 2.03, "Si46–H90": 3.56, "O89–H90": 0.99, "Si49–Si46": 2.47}}, {"state": "intermediate 2", "is": "a minimum", "energy_eV": 0.34, "lengths_Å": {"Si49–O89": 1.94, "Si46–H90": 3.67, "O89–H90": 0.97, "Si49–Si46": 2.51}}, {"state": "saddle 2", "is": "a saddle", "energy_eV": 0.89, "lengths_Å": {"Si49–O89": 1.75, "Si46–H90": 3.17, "O89–H90": 0.99, "Si49–Si46": 3.34}, "angles_deg": {"H90–O89–Si49": 116, "Si46–Si49–O89": 77, "O89–H90–Si46": 95, "Si49–Si46–H90": 42}, "stiff_vibrations_per_cm": [1507, 2655, 3138], "bonded_neighbours_Å": {"Si46": "Si39 2.36, Si37 2.36, Si28 2.43", "Si49": "F87 1.57, F85 1.57, F84 1.58, O89 1.75", "O89": "H90 0.99, H91 1.02, Si49 1.75", "H90": "O89 0.99"}, "hirshfeld_charges_e": {"Si46": -0.09, "Si49": 0.61, "O89": -0.12, "H90": 0.13}, "gap_eV": {"r²SCAN+rVV10": 2.01, "HSE06-D3(BJ)": 2.44}, "dipole_e_Å": 0.08}, {"state": "the path's end", "is": "a minimum", "energy_eV": -2.57, "lengths_Å": {"Si49–O89": 1.6, "Si46–H90": 1.49, "O89–H90": 2.75, "Si49–Si46": 5.24}, "stiff_vibrations_per_cm": [2204, 3709], "bonded_neighbours_Å": {"Si46": "H90 1.49, Si28 2.34, Si37 2.34, Si39 2.34", "Si49": "F85 1.57, F84 1.57, F87 1.57, O89 1.60", "O89": "H91 0.97, Si49 1.60", "H90": "Si46 1.49"}, "hirshfeld_charges_e": {"Si46": 0.06, "Si49": 0.64, "O89": -0.27, "H90": -0.07}, "gap_eV": {"r²SCAN+rVV10": 2.12, "HSE06-D3(BJ)": 2.55}, "dipole_e_Å": -0.19}, {"state": "the surface after the step", "is": "a minimum", "lengths_Å": {"Si46–H90": 1.49}, "stiff_vibrations_per_cm": [2181], "bonded_neighbours_Å": {"Si46": "H90 1.49, Si39 2.34, Si37 2.34, Si28 2.34", "H90": "Si46 1.49"}, "hirshfeld_charges_e": {"Si46": 0.06, "H90": -0.07}, "gap_eV": {"r²SCAN+rVV10": 2.12, "HSE06-D3(BJ)": 2.55}, "band_edges_from_the_vacuum_eV": {"r²SCAN+rVV10": {"highest_filled": -5.35, "lowest_empty": -3.23}, "HSE06-D3(BJ)": {"highest_filled": -5.59, "lowest_empty": -3.03}}, "dipole_e_Å": -0.02}, {"state": "the leaving gas", "is": "a molecule of SiHOF₃", "lengths_Å": {"Si49–O89": 1.6}, "stiff_vibrations_per_cm": [3871], "bonded_neighbours_Å": {"Si49": "F84 1.56, F87 1.57, F85 1.57, O89 1.60", "O89": "H91 0.96, Si49 1.60"}, "hirshfeld_charges_e": {"Si49": 0.65, "O89": -0.29}, "homo_lumo_gap_eV": {"r²SCAN+rVV10": 8.53, "HSE06-D3(BJ)": 9.32}}]}, "structures": {"about": "Positions in Å of the reacting groups and the atoms that hold them, with the vacuum along +z. The minima and saddles are r²SCAN+rVV10's. The slab is periodic in its plane, so two bonded atoms may be printed a cell apart.", "the path's start": "Si28 5.77 4.06 11.21; Si37 3.82 1.29 13.02; Si39 7.73 1.27 13.01; Si46 5.79 2.59 13.17; Si49 5.89 2.85 15.57; F84 5.62 1.40 16.17; F85 4.89 3.72 16.44; F87 7.32 3.13 16.22; O89 9.22 1.70 18.19; H90 8.69 1.20 18.82; H91 8.57 2.19 17.67", "saddle 1": "Si28 5.76 4.04 11.24; Si37 3.82 1.28 13.05; Si39 7.73 1.30 13.05; Si46 5.78 2.61 13.25; Si49 5.39 2.90 15.65; F84 5.74 1.48 16.33; F85 3.79 2.72 15.68; F87 5.47 3.97 16.85; O89 7.74 2.99 16.56; H90 7.98 2.06 16.64; H91 7.41 3.26 17.42", "saddle 2": "Si28 5.76 4.01 11.22; Si37 3.89 1.36 13.01; Si39 7.63 1.38 12.96; Si46 5.76 2.78 13.32; Si49 5.53 2.88 16.65; F84 5.59 1.55 17.49; F85 4.05 2.86 16.11; F87 5.56 4.15 17.58; O89 7.26 2.83 16.38; H90 7.63 3.52 15.77; H91 7.60 1.90 16.11", "the path's end": "Si28 5.77 4.08 11.04; Si37 3.84 1.34 12.95; Si39 7.69 1.35 12.94; Si46 5.76 2.68 12.91; Si49 5.51 3.49 18.09; F84 5.73 2.63 19.38; F85 4.01 3.92 18.02; F87 6.39 4.79 18.24; O89 5.83 2.67 16.75; H90 5.77 3.53 14.13; H91 6.61 2.11 16.66"}, "run_times": ["search for the lowest product with the learned potential PET-MAD and D3(BJ), 3 runs (86 to 91 atoms): 179 to 248 s each on 16 vCPUs (AMD EPYC).", "relaxations with the learned potential PET-MAD and D3(BJ) (88 atoms): 217 s on 8 vCPUs (AMD EPYC).", "search for the step's paths with the learned potential PET-MAD and D3(BJ) (91 atoms): 3,230 s on 16 vCPUs (AMD EPYC).", "starts for a second search with the learned potential PET-MAD and D3(BJ) (91 atoms): 309 s on 8 vCPUs (AMD EPYC).", "searches for saddles and their ends with a learned potential, and not DFT (91 atoms): 222 s on one shared H100.", "single points on a second search's paths with the learned potential PET-MAD and D3(BJ) (91 atoms): 141 s on 4 vCPUs (AMD EPYC).", "first guesses at the step's saddles with the learned potential PET-MAD and D3(BJ) (91 atoms): 289 s on 16 vCPUs (AMD EPYC).", "relaxations with a learned potential, and not DFT (85 atoms): 8 s on one shared H100.", "checks of the proposed structures with the learned potential PET-MAD and D3(BJ) (91 atoms): 31 s on 8 vCPUs (Intel Xeon).", "single points of a molecule or a capped cluster in HSE06-D3(BJ), ωB97M-V, r²SCAN+rVV10, in a triple-zeta basis, in PySCF, 8 runs (3 to 20 atoms): 12 to 185 s each on 8 vCPUs (AMD EPYC, Intel Xeon).", "CCSD(T) of a molecule or a capped cluster in a triple-zeta basis, with MP2 in a quadruple-zeta one, in PySCF, 5 runs (17 to 20 atoms): 464 to 949 s each on 16 vCPUs (AMD EPYC, Intel Xeon).", "CCSD(T) of a molecule or a capped cluster in a triple-zeta basis, with MP2 in a quadruple-zeta one, in PySCF, 3 runs (3 to 14 atoms): 6 to 57 s each on 8 vCPUs (AMD EPYC, Intel Xeon)."]}